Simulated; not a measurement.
{"formula": "PuC10O2N2H10Cl4", "space_group": "P-1", "property": "relaxed structure and formation energy", "method": {"name": "r²SCAN+rVV10", "program": "dft", "known_error": "On molecular and organic crystals with hydrogen in our tests, none with a Hubbard U, it put 14 formation energies 0.1 eV per atom below their measured enthalpies, and made volumes 5% too small, on average."}, "notes": ["The values with spin–orbit coupling rest on a further run, with no atom moved and the spins started along c. All the others leave it out. With Pa to Cm we haven't tested the coupling's effect on the formation energy against measurement, and it can differ much between functionals and between programs.", "The hull is built from a list of measured and predicted phases of these elements, in the same method. Most of those were relaxed by a learned potential and then loosely by DFT, which in a few left the potential's cell as it was.", "In our tests the cohesive energies of Th to Cm missed by up to 1 eV per atom.", "The density takes Pu's mass number as 244.", "The formation energy leaves out zero-point energy, which matters with so much hydrogen, and in our tests those of compounds rich in N–H bonds lay 0.06 to 0.19 eV per atom below their measured enthalpies.", "The cohesive energy is relative to free atoms, and not to free molecules.", "An organic compound can lie far above the hull and still keep, since its bonds change only over high barriers.", "A label such as H1 counts that element's sites, in the structure's order.", "Our list of phases has no other structure of this formula, so none was compared.", "A partly filled 5f shell has several states in r²SCAN, and a calculation can end in one that is up to 0.1 eV per atom above the lowest, with another gap and another ranking of the magnetic orders.", "The moments on plutonium are the spins alone, without the orbital moment, which opposes the spin and is usually as large or larger. The real moments on plutonium, and their order, may be quite different, or they may vanish.", "Plutonium has no stable isotope, so this crystal is radioactive.", "With spin–orbit coupling a gap in r²SCAN+rVV10 is usually too narrow, so it needn't be nearer the real one than the gap without.", "r²SCAN+rVV10 can choose the wrong magnetic order, or give one to a crystal that really has none."], "caution": "Some of these results are doubtful; see the notes after them.", "values": {"formation_energy_eV_per_atom": -0.545, "energy_above_hull_meV_per_atom": 239, "cohesive_energy_eV_per_atom": 4.85, "band_gap_eV": 1.55, "gap_is_direct": true, "least_direct_gap_eV": 1.55, "density_g_per_cm3": 2.65, "volume_Å3_per_atom": 12.46, "magnetic_order": "ferromagnetic", "kind_of_order_is_decided_in_this_method": false, "net_moment_μB_per_formula_unit": 2.0, "formation_energy_with_spin_orbit_eV_per_atom": -0.555, "band_gap_with_spin_orbit_eV": 1.44, "dimensions_of_bonding": 0, "is_polar": false, "nearest_neighbours_Å": {"N–H": 1.02, "H–C": 1.08, "C–C": 1.38, "Pu–O": 1.74, "H–Cl": 2.43}, "neighbours": {"N": "1 H at 1.02 Å and 2 C at 1.34 Å (C–N–C 122°)", "H1, H2, H3 and H5": "1 C at 1.08 Å", "H4": "1 N at 1.02 Å, facing 1 O at 2.41 Å (N–H···O 117°)", "Pu": "2 O at 1.74 Å (180° apart) and 4 Cl (2 at 2.66 and 2 at 2.67 Å) [PuO₂Cl₄ octahedron, uneven bonds]", "C1 and C5": "1 H at 1.08 Å, 1 N at 1.34 Å and 1 C at 1.38 Å (N–C–C 120°)", "C2 and C3": "1 H at 1.08 Å and 2 C at 1.38 to 1.40 Å (C–C–C 120°)", "C4": "3 C (2 at 1.40 and 1 at 1.48 Å)", "O": "1 Pu at 1.74 Å", "Cl1 and Cl2": "1 H at 2.43 to 2.47 Å (bonded to another atom) and 1 Pu at 2.66 to 2.67 Å"}, "lowest_mixture_of_other_formulas": [{"formula": "NH4Cl", "space_group": "P-43m", "share_of_atoms": 0.414, "formation_energy_eV_per_atom": -0.706, "structure_is_from": "the Materials Project"}, {"formula": "C", "share_of_atoms": 0.34}, {"formula": "(H3O)Cl·2H2O", "space_group": "Cc", "share_of_atoms": 0.108, "formation_energy_eV_per_atom": -1.036, "structure_is_from": "the Materials Project"}, {"formula": "PuCl3", "space_group": "P6_3/m", "share_of_atoms": 0.079, "formation_energy_eV_per_atom": -2.514, "structure_is_from": "the Materials Project"}, {"formula": "PuO2", "space_group": "Fm-3m", "share_of_atoms": 0.044, "formation_energy_eV_per_atom": -3.627, "structure_is_from": "the Materials Project"}, {"formula": "CO2", "space_group": "Pa-3", "share_of_atoms": 0.015, "formation_energy_eV_per_atom": -1.384, "structure_is_from": "the Materials Project"}], "energy_above_that_mixture_meV_per_atom": 239}, "measured": ["Measured at 100 K: a = 5.446 Å, b = 8.538 Å, c = 8.838 Å, α = 71.13°, β = 72.81° and γ = 86.96° (Wilson et al., Inorganic chemistry, 2014; COD 4337540). The relaxed volume is 2.6% smaller. In the measured cell, the relaxed fractional coordinates put every atom but H within 0.09 Å of its measured place, and every H within 0.17 Å. A measured place of H is often rough, above all where it was found with X-rays, which hardly see H and put it too near the atom that it is bonded to.", "Measured: volume 12.79 Å³/atom (100 K, diffraction)."], "structure": {"cell": {"a": 5.352, "b": 8.594, "c": 8.769, "alpha": 71.17, "beta": 71.49, "gamma": 86.93}, "sites": [["N", "2i", 0.3716, 0.2855, 0.2548], ["H", "2i", 0.1349, 0.4707, 0.1729], ["H", "2i", 0.2118, 0.6314, 0.3435], ["H", "2i", 0.2938, 0.7549, 0.4769], ["H", "2i", 0.336, 0.2251, 0.1798], ["H", "2i", 0.3882, 0.895, 0.659], ["Pu", "1a", 0, 0, 0], ["C", "2i", 0.2565, 0.428, 0.2547], ["C", "2i", 0.3023, 0.5145, 0.3515], ["C", "2i", 0.4199, 0.6972, 0.5521], ["C", "2i", 0.4696, 0.4537, 0.4498], ["C", "2i", 0.4716, 0.7793, 0.651], ["O", "2i", 0.3227, 0.9452, 0.9244], ["Cl", "2i", 0.0228, 0.9299, 0.3146], ["Cl", "2i", 0.1538, 0.3075, 0.9467]], "relaxed_in": "r²SCAN+rVV10", "before_relaxation": {"source": "a measured one from the Crystallography Open Database", "space_group": "P-1", "cell": {"a": 5.446, "b": 8.538, "c": 8.838, "alpha": 71.13, "beta": 72.81, "gamma": 86.96}, "sites": [["N", "2i", 0.3637, 0.2873, 0.255], ["H", "2i", 0.1403, 0.4736, 0.1891], ["H", "2i", 0.2232, 0.6188, 0.3524], ["H", "2i", 0.3126, 0.7448, 0.4874], ["H", "2i", 0.3318, 0.2347, 0.1916], ["H", "2i", 0.4046, 0.8821, 0.6546], ["Pu", "1a", 0, 0, 0], ["C", "2i", 0.2529, 0.4309, 0.2554], ["C", "2i", 0.302, 0.517, 0.3519], ["C", "2i", 0.4239, 0.6977, 0.5536], ["C", "2i", 0.4687, 0.4537, 0.4493], ["C", "2i", 0.4785, 0.7793, 0.6523], ["O", "2i", 0.3138, 0.9411, 0.9348], ["Cl", "2i", 0.0253, 0.9327, 0.3111], ["Cl", "2i", 0.1631, 0.3072, 0.9445]]}}, "notes_on_the_results": {"notes": ["DFT reaches this structure both by itself and after a learned potential has taken the relaxation's first steps. No distortion of lower symmetry was looked for, except any that an order of spins or orbitals brings, so the crystal may be unstable against one.", "The lowest orders that were compared lie within 1 meV per magnetic atom of each other, so in this method the crystal would order only below about 10 K, if at all, unless other pairs of spins couple more strongly.", "The strongest bonds, judged by their lengths, form separate C₁₀H₁₀N₂ and PuCl₄O₂ groups, and the shortest contact between those is H–O at 2.41 Å. Between atoms other than H it is O–O at 2.97 Å.", "The formation energy is relative to N₂ molecules, H₂ molecules, distorted δ-Pu (not its usual form, antiferromagnetic in r²SCAN+rVV10, unlike the real metal), graphite, O₂ molecules and Cl₂ molecules.", "The magnetic order is undecided, since the lowest states are too close to rank with confidence.", "The band gap is direct, at the zone-boundary point k = (0.5, 0, 0). Both edges of the gap belong to the majority spin. r²SCAN puts the filled 5f levels of plutonium too high and the empty ones too low, so the real gap may be much wider than r²SCAN's. Here k is in the reciprocal axes of the conventional cell."]}, "run_times": {"relaxation_and_ground_state": ["The learned potential PET-OMat, first guess at the structure, which DFT may not use (29 atoms): 17 s on 4 vCPUs (AMD EPYC).", "r²SCAN+rVV10 single point, 21 runs: from 11 s (29 atoms, 36 k-points, light settings) to 2.5 min (29 atoms, 36 k-points, spin-polarised) on 16 vCPUs (AMD EPYC), summing to 21 min.", "r²SCAN+rVV10 single point, 4 runs (58 atoms, 24 k-points, spin-polarised, light settings): 53 to 96 s each on 32 vCPUs (Intel Xeon), summing to 5.2 min.", "r²SCAN+rVV10 relaxation, unconverged (29 atoms, 36 k-points, spin-polarised, 30 steps): 15 min on 16 vCPUs (AMD EPYC).", "r²SCAN+rVV10 relaxation, 5 runs (spin-polarised): from 94 s (29 atoms, 36 k-points, 2 steps) to 7.4 min (58 atoms, 64 k-points, 2 steps) on 16 vCPUs (AMD EPYC), summing to 19 min.", "r²SCAN+rVV10 relaxation, with its SCF unconverged (29 atoms, 16 k-points, spin-polarised): 94 s on 16 vCPUs (AMD EPYC).", "r²SCAN+rVV10 single point with band energies, 4 runs (29 atoms, spin-polarised): from 29 s (16 k-points, bands at 17 k-points) to 86 s (128 k-points, bands at 112 k-points) on 16 vCPUs (AMD EPYC), summing to 4.7 min.", "r²SCAN+rVV10+SOC single point with band energies, 2 runs (29 atoms, 16 k-points): 3.5 min (bands at 17 k-points) and 11 min (with a search for the band edges over many further k-points) on 16 vCPUs (AMD EPYC).", "Together these used 23 vCPU-hours."]}}